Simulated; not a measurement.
{"formula": "Mn2PdPt9", "space_group": "P4/mmm", "property": "plasma frequency and Fermi velocity", "method": {"name": "r²SCAN", "program": "The DFT code and BoltzTraP2 26.3.1", "known_error": "In our tests on 28 metals, its plasma frequencies missed the measured ones by 13% in the median and were mostly too high, most of all in the magnets Fe and FeSn, at 1.7 and 2.6 times the measured."}, "notes": ["BoltzTraP2 interpolated the bands from 1800 irreducible k-points. The sums over the Fermi surface are at 300 K, without spin–orbit coupling. The plasma frequency is Drude's, unscreened. All electrons are taken to have one mean free path λ, which isn't calculated. Correlations that make electrons heavier are left out.", "These are the figures of the magnetic order that is given, and can change much with that order.", "The remaining notes are on the crystal's structure and ground state.", "r²SCAN can give a metal moments that are too large, or that the real one lacks, and can choose the wrong order."], "values": {"plasma_frequency_eV": 4.14, "rms_fermi_velocity_1e5_m_per_s": 3.5, "resistivity_times_mean_free_path_1e-16_ohm_m2": 11.0, "lowest_plasma_frequency_eV": 3.3, "highest_plasma_frequency_eV": 4.5, "resistivity_times_mean_free_path_along_best_axis_1e-16_ohm_m2": 9.57, "resistivity_times_mean_free_path_along_worst_axis_1e-16_ohm_m2": 15.8}, "structure": {"cell": {"a": 3.918, "c": 11.751}, "sites": [["Mn", "2g", 0, 0, 0.3328], ["Pd", "1a", 0, 0, 0], ["Pt", "1c", 0.5, 0.5, 0], ["Pt", "2e", 0, 0.5, 0.5], ["Pt", "2h", 0.5, 0.5, 0.3352], ["Pt", "4i", 0, 0.5, 0.1698]], "relaxed_in": "r²SCAN", "starting_structure": "a calculated one from the Alexandria database"}, "ground_state": {"method": "r²SCAN", "program": "dft", "energy_above_hull_meV_per_atom": 0, "magnetic_order": "antiferromagnetic"}, "notes_on_the_results": {"notes": ["The plasma frequency is 4.50 eV in the ab plane and 3.30 along c, with a root mean square of 4.14. On their own k-mesh, these sums have 0.81 states per eV and atom at the Fermi level.", "The resistivity times λ is 9.57 × 10⁻¹⁶ Ω m² in the ab plane and 15.8 along c, with a harmonic mean of 11.0."]}, "run_times": {"this_property": ["r²SCAN single point with band energies, 14 runs (12 atoms, 486 k-points, spin-polarised): from 45 s (bands at 56 k-points) to 3.5 min (bands at 320 k-points) on 16 vCPUs (Intel Xeon), summing to 28 min.", "BoltzTraP2, band interpolation and Boltzmann transport, 5 runs (12 atoms, 24 bands): from 5 s (56 irreducible k-points) to 36 s (1,800 irreducible k-points) on 4 vCPUs, summing to 69 s.", "Together these used 7.5 vCPU-hours."]}}